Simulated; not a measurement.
{"formula": "GaH2P3O10·2H2O", "space_group": "P2/c", "property": "effective masses", "method": {"name": "r²SCAN+rVV10 without spin–orbit coupling or phonons, as the bare bands' conductivity masses, averaged over each edge's carriers at 300 K", "program": "The DFT code and BoltzTraP2 26.3.1", "known_error": "We have no test on bands as narrow as its holes', whose masses depend strongly on the functional, and whose real carriers often hop as small polarons, while in our tests the electrons' masses of 12 semiconductors were 8% off HSE06's."}, "notes": ["The layers lie in the bc plane.", "A carrier's mass is the harmonic mean over directions.", "The distance to the next band is the least at one k-point, among the states within 0.1 eV of the edge.", "The remaining notes are on the crystal's structure and ground state.", "The gap in r²SCAN+rVV10 is typically 20 to 30% too narrow, by our tests."], "values": {"electron_mass_mₑ": 0.51, "electron_masses_by_direction_mₑ": {"along b": 0.5, "at 10° from c": 0.51, "at 10° from the normal to the bc plane": 0.53}, "electron_mass_within_layers_mₑ": 0.51, "electron_density_of_states_mass_mₑ": 0.51, "effective_density_of_conduction_states_at_300_K_per_cm3": 9.1e+18, "conduction_bottom_at": "Γ", "distance_to_the_next_conduction_band_eV": 1.01, "hole_mass_mₑ": 6.3, "hole_masses_by_direction_mₑ": {"at 2° from the normal to the ab plane": 4.1, "along b": 7.0, "at 2° from a": 11}, "hole_mass_within_layers_mₑ": 5.2, "hole_density_of_states_mass_mₑ": 7.6, "effective_density_of_valence_states_at_300_K_per_cm3": 5.3e+20, "valence_top_at": "Γ", "distance_to_the_next_valence_band_eV": 0.0}, "structure": {"cell": {"a": 7.824, "b": 4.877, "c": 11.759, "beta": 96.44}, "sites": [["Ga", "2a", 0, 0, 0], ["H", "4g", 0.2996, 0.0918, 0.3728], ["H", "4g", 0.4773, 0.0459, 0.8615], ["H", "4g", 0.5048, 0.3777, 0.3647], ["P", "2e", 0, 0.7567, 0.25], ["P", "4g", 0.2263, 0.4924, 0.0965], ["O", "4g", 0.0773, 0.0833, 0.8517], ["O", "4g", 0.1449, 0.44, 0.7142], ["O", "4g", 0.1456, 0.3216, 0.5035], ["O", "4g", 0.1999, 0.1908, 0.0751], ["O", "4g", 0.4115, 0.1213, 0.3469], ["O", "4g", 0.4199, 0.4449, 0.6242]], "relaxed_in": "r²SCAN+rVV10", "starting_structure": "a calculated one from the Materials Cloud three-dimensional crystals database, as copied in the data set Massive Atomic Diversity"}, "ground_state": {"method": "r²SCAN+rVV10", "program": "dft", "energy_above_hull_meV_per_atom": 9, "magnetic_order": "none"}, "run_times": {"this_property": ["r²SCAN+rVV10 single point with band energies, 6 runs (44 atoms, 24 k-points): from 8 s (bands at 1 k-point) to 37 s (bands at 320 k-points) on 16 vCPUs (AMD EPYC), summing to 2.5 min.", "BoltzTraP2, band interpolation and Boltzmann transport (44 atoms, 10 bands, 485 irreducible k-points): 5 s on 4 vCPUs (AMD EPYC).", "Together these used 40 vCPU-minutes."]}}